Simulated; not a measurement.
{"formula": "LiEu2Pd4Si3", "space_group": "P-4m2", "property": "plasma frequency and Fermi velocity", "method": {"name": "r²SCAN", "program": "The DFT code and BoltzTraP2 26.3.1", "known_error": "In our tests on 28 metals, its plasma frequencies missed the measured ones by 13% in the median and were mostly too high, most of all in the magnets Fe and FeSn, at 1.7 and 2.6 times the measured."}, "notes": ["BoltzTraP2 interpolated the bands from 1879 irreducible k-points. The sums over the Fermi surface are at 300 K, without spin–orbit coupling. The plasma frequency is Drude's, unscreened. All electrons are taken to have one mean free path λ, which isn't calculated. Correlations that make electrons heavier are left out.", "These are the figures of the magnetic order that is given, and can change much with that order.", "The remaining notes are on the crystal's structure and ground state.", "r²SCAN puts Eu's filled 4f levels too high, which narrows the gap of a compound of divalent Eu or closes it, and its volume can be 5% too small. It also binds trivalent Eu too weakly, by about 0.6 eV for each Eu atom beyond its usual error, in our test against measurement.", "r²SCAN can choose the wrong magnetic order in a metal."], "structure": {"cell": {"a": 4.238, "c": 10.002}, "sites": [["Li", "1a", 0, 0, 0], ["Eu", "2g", 0, 0.5, 0.2473], ["Pd", "1c", 0.5, 0.5, 0.5], ["Pd", "1d", 0, 0, 0.5], ["Pd", "2g", 0, 0.5, 0.8697], ["Si", "1b", 0.5, 0.5, 0], ["Si", "2g", 0, 0.5, 0.6266]], "relaxed_in": "r²SCAN", "starting_structure": "a guess, made by putting other elements into another crystal's structure, and relaxing or resizing it with learned potentials"}, "values": {"plasma_frequency_eV": 3.22, "rms_fermi_velocity_1e5_m_per_s": 3.15, "resistivity_times_mean_free_path_1e-16_ohm_m2": 16.1, "lowest_plasma_frequency_eV": 2.47, "highest_plasma_frequency_eV": 3.54, "resistivity_times_mean_free_path_along_best_axis_1e-16_ohm_m2": 13.4, "resistivity_times_mean_free_path_along_worst_axis_1e-16_ohm_m2": 27.0}, "ground_state": {"method": "r²SCAN", "program": "dft", "energy_above_hull_meV_per_atom": 0, "magnetic_order": "antiferromagnetic"}, "notes_on_the_results": {"notes": ["The plasma frequency is 3.54 eV in the ab plane and 2.47 along c, with a root mean square of 3.22. On their own k-mesh, these sums have 0.72 states per eV and atom at the Fermi level.", "The resistivity times λ is 13.4 × 10⁻¹⁶ Ω m² in the ab plane and 27.0 along c, with a harmonic mean of 16.1."]}, "run_times": {"this_property": ["r²SCAN single point with band energies, 16 runs (20 atoms, 288 k-points, spin-polarised): from 98 s (bands at 123 k-points) to 6.0 min (bands at 313 k-points) on 16 vCPUs, summing to 64 min.", "BoltzTraP2, band interpolation and Boltzmann transport, 5 runs (20 atoms, 44 bands): from 5 s (123 irreducible k-points) to 31 s (1,879 irreducible k-points) on 4 vCPUs (AMD EPYC), summing to 62 s.", "Together these used 17 vCPU-hours."]}}